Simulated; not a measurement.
{"formula": "TaOSe", "space_group": "P2_1/c", "property": "band gap", "method": {"name": "HSE06, without phonons or spin–orbit coupling, but for the values that name the coupling", "program": "dft", "known_error": "In our tests on 27 semiconductors to which it gave under 1 eV, HSE06 missed the measured gap by 0.2 eV on average."}, "notes": ["The change that spin–orbit coupling makes to the gap is from HSE06 made self-consistent with it.", "In our tests on 16 gaps under 4 eV, HSE06 with the coupling was 0.2 eV narrower than measured on average, and it can be 1 eV narrower in an ionic crystal.", "Coordinates of k are in the reciprocal axes of the conventional cell.", "The remaining notes are on the crystal's structure and ground state.", "The ground state's two gaps alone don't show whether spin–orbit coupling has inverted the bands."], "values": {"band_gap_eV": 0.62, "gap_type": "direct", "valence_top_at": "zone-boundary point k = (0.5, 0, 0)", "conduction_bottom_at": "zone-boundary point k = (0.5, 0, 0)", "least_direct_gap_eV": 0.62, "band_gap_with_spin_orbit_eV": 0.54, "least_direct_gap_with_spin_orbit_eV": 0.54}, "structure": {"cell": {"a": 6.324, "b": 6.475, "c": 5.527, "beta": 105.77}, "sites": [["Ta", "4e", 0.017, 0.1209, 0.2805], ["O", "4e", 0.1284, 0.633, 0.6308], ["Se", "4e", 0.3128, 0.0984, 0.6931]], "relaxed_in": "r²SCAN+rVV10", "starting_structure": "a calculated one from the Alexandria database"}, "ground_state": {"method": "r²SCAN+rVV10", "program": "dft", "energy_above_hull_meV_per_atom": 95, "band_gap_eV": 0.1, "band_gap_with_spin_orbit_eV": 0.05, "magnetic_order": "none"}, "run_times": {"this_property": ["HSE06 single point with band energies, 6 runs (12 atoms): from 15 s (36 k-points, bands at 5 k-points) to 29 s (72 k-points, bands at 3 k-points) on 16 vCPUs, summing to 2.1 min.", "HSE06 single point, 3 runs (12 atoms): from 9 s (36 k-points) to 28 s (72 k-points) on 16 vCPUs, summing to 52 s.", "HSE06+SOC single point with band energies, 2 runs (12 atoms, 48 k-points): 71 s (bands at 1 k-point) and 96 s (bands at 5 k-points) on 32 vCPUs (AMD EPYC).", "Together these used 2.3 vCPU-hours."]}}